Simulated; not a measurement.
{"formula": "Mn3(AsO4)2", "space_group": "P2_1/c", "property": "effective masses", "method": {"name": "r²SCAN+U without spin–orbit coupling or phonons, as the bare bands' conductivity masses, averaged over each edge's carriers at 300 K", "program": "The DFT code and BoltzTraP2 26.3.1"}, "notes": ["A carrier's mass is the harmonic mean over directions.", "The distance to the next band is the least at one k-point, among the states within 0.1 eV of the edge.", "A density-of-states mass is that of one band with both spins which would hold as many carriers.", "The moments are held in their order, which a real crystal may have lost at 300 K. Another order, even of nearly the same energy, can halve or double a heavy mass.", "These masses can depend strongly on the U, and with the same U two codes differed by a quarter in one of our tests. Real carriers in such a crystal may hop as small polarons, which are left out.", "Coordinates of k are in the reciprocal axes of the conventional cell.", "The remaining notes are on the crystal's structure and ground state.", "In our tests on oxides of divalent Mn or Ni, the gap in r²SCAN with a U was mostly too narrow, by up to 1.8 eV.", "r²SCAN+U can choose the wrong magnetic order, or give one to a crystal that really has none."], "caution": "Some of these results are doubtful; see the notes after them.", "structure": {"cell": {"a": 5.458, "b": 6.85, "c": 10.127, "beta": 115.96}, "sites": [["Mn", "2a", 0, 0, 0], ["Mn", "4e", 0.2745, 0.1477, 0.3773], ["As", "4e", 0.3476, 0.6582, 0.3052], ["O", "4e", 0.1174, 0.6997, 0.1302], ["O", "4e", 0.232, 0.0322, 0.8688], ["O", "4e", 0.3383, 0.1188, 0.1862], ["O", "4e", 0.3782, 0.6528, 0.9187]], "relaxed_in": "r²SCAN+U (U = 1.7 eV on Mn)", "starting_structure": "a measured one from the Crystallography Open Database"}, "values": {"electron_mass_mₑ": 0.39, "electron_masses_by_direction_mₑ": {"normal to the bc plane": 0.37, "along b": 0.4, "along c": 0.41}, "electron_density_of_states_mass_mₑ": 0.24, "effective_density_of_conduction_states_at_300_K_per_cm3": 3e+18, "conduction_bottom_at": "Γ", "distance_to_the_next_conduction_band_of_its_spin_eV": 1.85, "distance_to_the_conduction_bottom_of_the_other_spin_eV": 0.22, "hole_mass_mₑ": 3.8, "hole_masses_by_direction_mₑ": {"along b": 1.5, "normal to the ab plane": 12, "along a": 23}, "hole_density_of_states_mass_mₑ": 5.6, "effective_density_of_valence_states_at_300_K_per_cm3": 3.3e+20, "valence_top_at": "near k = (0.5, 0.4, 0)", "distance_to_the_next_valence_band_of_its_spin_eV": 0.0, "distance_to_the_valence_top_of_the_other_spin_eV": 0.4}, "ground_state": {"method": "r²SCAN+U", "program": "dft", "energy_above_hull_meV_per_atom": 0, "magnetic_order": "ferrimagnetic", "kind_of_order_is_decided_in_this_method": false}, "notes_on_the_results": {"notes": ["The remaining notes are on the crystal's structure and ground state.", "The magnetic order is undecided, since the lowest states are too close to rank with confidence.", "The gap depends on the order: in r²SCAN+U and on the same k-points, another state, with opposed spins and no net moment, has a gap that is 0.21 eV wider."], "on_the_method": {"known_error": "We have no test on magnets or on bands as narrow as its holes', whose masses depend strongly on the functional and the U, and whose real carriers often hop as small polarons."}}, "run_times": {"this_property": ["r²SCAN+U single point with band energies, 7 runs (26 atoms, 120 k-points, spin-polarised): from 22 s (bands at 1 k-point) to 84 s (bands at 320 k-points) on 16 vCPUs (AMD EPYC), summing to 6.8 min.", "BoltzTraP2, band interpolation and Boltzmann transport (26 atoms, 8 bands, 789 irreducible k-points): 27 s on 4 vCPUs (AMD EPYC).", "Together these used 1.9 vCPU-hours."]}}